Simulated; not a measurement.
{"formula": "Zn0.5Mg0.5GeAs2", "space_group": "I-42d", "property": "random alloy", "of": {"alloy": "Zn1-xMgxGeAs2", "x": 0.5}, "method": {"name": "r²SCAN on a special quasirandom cell of 96 atoms, at 0 K and without the entropy of mixing; the gap is HSE06's without spin–orbit coupling, self-consistent on one k-point, plus what a dense mesh adds in the end members, and with degenerate band edges averaged", "program": "The DFT code, and icet 4.0 for the arrangement", "known_error": "In our tests on 14 alloys of tetrahedral semiconductors, the gap (with spin–orbit coupling, where that was calculated) was on average 0.2 eV narrower than the measured one (mostly at low temperature); outside the nitrides the bowing was on average 0.1 eV off, and usually too small; and six alloys' interaction parameters lay on average 0.03 eV from those fitted to phase diagrams, usually above."}, "notes": ["The gap with spin–orbit coupling is HSE06's, less the 0.06 eV that the coupling takes from the end members' gaps in r²SCAN, in proportion.", "The distances are means over each shared site's 4 nearest atoms.", "The formation energy is relative to hcp Mg, hcp Zn, diamond Ge and black As (not its usual form).", "Coordinates of k are in the reciprocal axes of the conventional cell."], "values": {"band_gap_eV": 1.22, "band_gap_with_spin_orbit_eV": 1.16, "gap_type": "direct", "valence_top_at": "Γ", "conduction_bottom_at": "Γ", "gaps_to_the_conduction_edge_at_other_points_eV": {"zone-boundary point k = (0.5, 0.5, 0)": 1.54}, "bowing_at_this_x_eV": 0.22, "end_members_gaps_in_this_structure_eV": {"ZnGeAs2": 1.04, "MgGeAs2": 1.51}, "mixing_energy_meV_per_atom": 7.5, "interaction_parameter_eV_per_shared_site": 0.12, "formation_energy_eV_per_atom": -0.286, "density_g_per_cm3": 4.7, "volume_Å3_per_atom": 23.59, "volume_above_vegards_law_percent": 0.0, "mean_nearest_neighbour_distances_Å": {"Zn–As": 2.47, "Mg–As": 2.59}}, "structure": {"cell": {"a": 5.803, "c": 11.209}, "sites": [[{"Zn": 0.5, "Mg": 0.5}, "4a", 0, 0, 0], ["Ge", "4b", 0, 0, 0.5], ["As", "8d", 0.263, 0.25, 0.125]], "relaxed_in": "r²SCAN", "starting_structure": "one between the relaxed ZnGeAs2 and MgGeAs2, both begun in the structure of ZnGeAs2, which is a measured one from the Crystallography Open Database"}, "ground_state": {"method": "r²SCAN", "program": "dft", "energy_above_hull_meV_per_atom": 11}, "notes_on_the_results": {"notes": ["Among measured and predicted phases the hull is of ZnGeAs2 (I-42d), Mg3As2 (Ia-3), GeAs (C2/m) and GeAs2 (Pbam), and lies 4 meV per atom below the end members in this structure, from which the mixing energy is taken.", "The structure is the supercell's average, in ZnGeAs2's symmetry, and the atoms lie up to 0.15 Å from its sites. A learned potential took the relaxation's first steps, and DFT finished it."]}, "run_times": {"this_property": ["r²SCAN single point, 3 runs (8 atoms): from 9 s (75 k-points, spin-polarised) to 9 s (200 k-points) on 4 vCPUs (AMD EPYC), summing to 27 s.", "r²SCAN relaxation (8 atoms, 5×5×5 k-mesh, 5 steps): 12 s on 4 vCPUs (AMD EPYC).", "r²SCAN single point with band energies, 2 runs (8 atoms, 147 k-points): 9 s (bands at 13 k-points) and 14 s (bands at 70 k-points) on 4 vCPUs (AMD EPYC).", "The learned potential PET-MAD, first guess at the structure, which DFT may not use (8 atoms): 11 s on 4 vCPUs (AMD EPYC).", "r²SCAN single point, 4 runs (8 atoms): from 12 s (200 k-points) to 14 s (96 k-points) on 4 vCPUs (AMD EPYC), summing to 52 s.", "r²SCAN relaxation (8 atoms, 75 k-points, 5 steps): 14 s on 4 vCPUs (AMD EPYC).", "r²SCAN relaxation (96 atoms, 2×2×2 k-mesh, 4 steps): 2.0 min on 16 vCPUs (AMD EPYC).", "r²SCAN single point with band energies, 4 runs (8 atoms): from 10 s (12 k-points, bands at 5 k-points) to 15 s (75 k-points, bands at 49 k-points) on 4 vCPUs (AMD EPYC), summing to 46 s.", "r²SCAN single point with band energies (96 atoms, 1 k-point, bands at 3 k-points): 34 s on 16 vCPUs (AMD EPYC).", "The learned potential PET-MAD, relaxations of the shaken end members, with the choice of their supercell (96 atoms): 78 s on 4 vCPUs (AMD EPYC).", "HSE06 single point with band energies, 4 runs (8 atoms, bands at 5 k-points): from 20 s (12 k-points) to 27 s (75 k-points) on 16 vCPUs (AMD EPYC), summing to 93 s.", "icet and the learned potential PET-MAD, search for a special quasirandom structure, and its relaxation to start DFT from (96 atoms): 77 s on 4 vCPUs (AMD EPYC).", "r²SCAN+SOC single point with band energies, 2 runs (8 atoms, 12 k-points, bands at 5 k-points): 23 s each on 4 vCPUs (AMD EPYC).", "HSE06 single point with unfolded bands (96 atoms, 1 k-point, bands at 2 k-points): 24 min on 32 vCPUs (AMD EPYC).", "Together these used 14 vCPU-hours.", "Its runs, timed or not, include those on its pure end members."]}}